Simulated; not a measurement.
{"material": "amorphous Y₄₀Al₃₀Hf₁₇Ta₁₃ oxide", "family": "amorphous high-κ oxides", "design": {"base": "Y", "second": "Al", "second_percent": 30, "third": "Hf", "third_percent": 17, "fourth": "Ta", "fourth_percent": 13, "nitrogen": 0}, "nominal_atomic_percent": {"Al": 11.05, "Hf": 6.26, "O": 63.17, "Ta": 4.79, "Y": 14.73}, "method": "One cell of this glass, which learned potentials quenched from the melt and DFT then relaxed. One cell's values scatter about the glass's. Springs kept the hot anions from pairing. So fast a quench leaves more disorder than a real glass has, and the composition may really crystallise or unmix. VASP then calculated the cells in r²SCAN+rVV10 at one k-point, without spin. A cell counts as relaxed if no force is over 0.15 eV/Å. A learned potential proposes how the ions follow a strain or a field, and directions in which it slides are pinned. That can leave one cell's modulus a fifth too high. The moduli are Voigt's averages, an upper bound. Neighbours are counted within 1.32 times the cation's usual distance to its three nearest anions, and their means are over the cations. The mean bond length averages each kind of bond's median. The formation energy is from the elements' crystals and molecules, whose runs had their own cutoff and k-meshes, with no correction. The electrons' responses are plain r²SCAN's. The spectrum is of independent electrons on a finer mesh, with the empty bands raised by HSE06's shift. Tauc's line is fitted where α is 30,000 to 200,000 per cm, and no gap is given where it ends well below the cells' lowest transitions. The index is at 633 nm, from ε∞ in a finite field, with that spectrum's dispersion.", "check_against_measurements": {"summary": "Against measurements on dense films and bulk glasses of oxides and oxynitrides, this method's mean error, and its root-mean-square error in a change, were: density 1% low and 5% (45 cases); Young's modulus 18% low and 21% (29 cases); index 1% high and 3% (34 cases); dielectric constant κ 3% low and 37% (76 cases); Tauc gap 13% low and 23% (31 cases, and 1 with no value). Over amorphous materials of all sorts, they were 1% high and 2% for 50 bond lengths, and 1% high and 13% for 53 coordination numbers. No formation energy or thermal conductivity was compared.", "properties": {"density": {"bar": "met", "least_change_taken_as_resolved": "12%"}, "Young's modulus": {"bar": "missed, with an error in a change of 21% (23% among films), against a bar of 11% and 64% for predicting no change", "least_change_taken_as_resolved": "26%"}, "refractive index": {"bar": "missed, with an error in a change of 4.1% among films, against a bar of 3.5% and 19% for predicting no change", "least_change_taken_as_resolved": "7%"}, "dielectric constant κ": {"bar": "missed, with an error in a change of 37% (45% among films), against a bar of 15% and 90% for predicting no change", "least_change_taken_as_resolved": "57%"}, "Tauc gap": {"bar": "missed, with an error in a change of 23%, against a bar of 9% and 39% for predicting no change", "least_change_taken_as_resolved": "26%"}, "mean bond length": {"bar": "missed, with an error in a change of 2.7% among films, against a bar of 2% and 22% for predicting no change", "least_change_taken_as_resolved": "4%"}, "mean coordination number": {"bar": "missed, with an error in a change of 13% (15% among films), against a bar of 10% and 69% for predicting no change", "least_change_taken_as_resolved": "17%"}}}, "atoms_in_the_cell": {"Al": 11, "Hf": 6, "O": 62, "Ta": 5, "Y": 14}, "density_g_per_cm3": 6.246, "youngs_modulus_gpa": 160.435, "mean_coordination": 6.083, "mean_bond_length_angstrom": 2.123, "formation_energy_ev_per_atom": -3.573, "static_dielectric_constant": 17.518, "refractive_index": 1.979, "tauc_gap_ev": 4.922, "bulk_modulus_gpa": 119.935, "shear_modulus_gpa": 62.814, "electronic_dielectric_constant": 3.808, "hse06_gap_between_levels_at_gamma_ev": 4.756, "failures": [], "structure_from_the_learned_potential": {"cubic_cell_side_angstrom": 10.653, "positions_angstrom": {"Al": [[0.731, 7.33, 5.996], [2.96, 7.418, 3.699], [7.191, 4.737, 3.236], [7.794, 9.558, 9.157], [2.985, 9.615, 6.878], [5.067, 10.001, 1.27], [1.379, 4.752, 5.104], [8.262, 7.712, 6.498], [4.641, 4.422, 10.005], [3.171, 8.881, 10.13], [5.962, 2.371, 3.991]], "Hf": [[9.641, 0.997, 0.707], [3.813, 0.635, 4.616], [7.543, 10.075, 3.59], [9.269, 6.731, 3.829], [1.55, 2.968, 0.076], [2.193, 10.551, 1.791]], "O": [[5.358, 2.325, 2.302], [5.611, 2.888, 10.085], [3.265, 4.211, 0.424], [2.513, 4.228, 6.366], [0.129, 0.239, 2.191], [8.855, 6.295, 7.652], [1.907, 8.73, 3.09], [10.469, 4.102, 8.034], [7.002, 4.424, 8.149], [6.472, 9.159, 2.16], [8.329, 2.433, 7.079], [4.723, 7.697, 3.978], [6.913, 3.619, 4.726], [9.079, 8.717, 3.047], [2.239, 2.058, 1.738], [9.155, 0.391, 4.528], [8.173, 2.208, 10.199], [7.291, 8.023, 9.911], [8.609, 5.68, 10.078], [4.036, 10.51, 2.716], [7.113, 8.92, 5.428], [9.027, 4.624, 3.563], [8.791, 9.029, 7.761], [7.438, 3.71, 1.714], [7.843, 6.356, 5.215], [1.859, 0.726, 4.105], [5.775, 5.787, 10.326], [5.495, 2.178, 7.545], [4.479, 8.456, 0.61], [0.607, 4.9, 10.465], [7.711, 6.399, 2.299], [6.633, 7.347, 7.441], [10.379, 2.831, 1.332], [4.136, 8.208, 7.327], [1.675, 4.162, 3.486], [0.871, 6.698, 7.649], [0.166, 3.192, 5.422], [4.296, 2.643, 4.604], [2.689, 9.829, 8.652], [1.607, 9.107, 0.409], [4.268, 4.706, 8.368], [4.228, 9.578, 5.498], [7.948, 0.973, 2.055], [5.476, 5.055, 2.995], [3.067, 0.825, 6.686], [3.172, 6.339, 2.31], [10.461, 7.502, 9.947], [6.142, 0.704, 4.423], [2.808, 7.176, 9.656], [1.465, 8.972, 6.235], [10.63, 0.542, 7.414], [3.57, 0.052, 0.216], [2.5, 2.52, 9.037], [6.08, 0.383, 0.23], [0.587, 1.112, 10.18], [2.186, 6.636, 5.108], [9.091, 9.946, 10.35], [4.827, 6.101, 6.027], [10.361, 6.577, 2.007], [7.178, 0.394, 8.417], [10.576, 5.801, 5.269], [9.825, 8.107, 5.459]], "Ta": [[7.075, 6.243, 8.982], [10.325, 5.798, 8.861], [6.673, 2.061, 0.969], [5.342, 7.899, 5.821], [7.109, 2.452, 8.484]], "Y": [[1.219, 2.36, 7.19], [4.038, 1.08, 8.935], [1.621, 6.816, 0.809], [3.091, 6.307, 7.663], [5.492, 7.002, 1.93], [0.271, 9.731, 4.259], [9.343, 4.708, 1.287], [3.631, 4.005, 2.593], [8.673, 0.308, 6.628], [0.465, 2.351, 3.413], [8.888, 7.96, 0.895], [8.905, 4.359, 5.989], [4.795, 3.973, 6.369], [0.388, 9.637, 8.96]]}}, "structure_relaxed_by_dft": {"cubic_cell_side_angstrom": 10.623, "positions_angstrom": {"Al": [[0.732, 7.307, 5.989], [2.963, 7.395, 3.694], [7.176, 4.735, 3.255], [7.75, 9.524, 9.141], [2.994, 9.587, 6.85], [5.064, 9.954, 1.26], [1.354, 4.718, 5.107], [8.235, 7.689, 6.498], [4.631, 4.396, 9.981], [3.154, 8.866, 10.092], [5.94, 2.388, 3.97]], "Hf": [[9.63, 1.001, 0.669], [3.814, 0.638, 4.598], [7.542, 10.083, 3.543], [9.245, 6.716, 3.843], [1.551, 2.979, 0.063], [2.193, 10.548, 1.779]], "O": [[5.326, 2.298, 2.282], [5.602, 2.87, 10.042], [3.26, 4.19, 0.423], [2.5, 4.227, 6.376], [0.127, 0.236, 2.161], [8.816, 6.29, 7.644], [1.901, 8.685, 3.059], [10.434, 4.081, 8.048], [7.029, 4.397, 8.099], [6.492, 9.118, 2.125], [8.33, 2.381, 7.033], [4.733, 7.677, 3.945], [6.892, 3.616, 4.741], [9.053, 8.699, 3.062], [2.226, 2.054, 1.718], [9.162, 0.429, 4.482], [8.157, 2.202, 10.153], [7.246, 7.988, 9.887], [8.569, 5.652, 10.055], [4.042, 10.457, 2.704], [7.119, 8.934, 5.423], [9.011, 4.604, 3.582], [8.758, 8.987, 7.76], [7.426, 3.681, 1.741], [7.783, 6.359, 5.204], [1.865, 0.72, 4.058], [5.778, 5.73, 10.352], [5.481, 2.181, 7.501], [4.461, 8.419, 0.594], [0.616, 4.913, 10.459], [7.68, 6.369, 2.321], [6.608, 7.33, 7.416], [10.356, 2.824, 1.316], [4.154, 8.209, 7.321], [1.629, 4.145, 3.475], [0.854, 6.698, 7.645], [0.169, 3.186, 5.433], [4.272, 2.648, 4.574], [2.677, 9.809, 8.614], [1.589, 9.113, 0.393], [4.328, 4.76, 8.347], [4.213, 9.529, 5.448], [7.943, 0.966, 2.036], [5.454, 5.002, 3.001], [3.077, 0.816, 6.647], [3.172, 6.307, 2.313], [10.406, 7.485, 9.949], [6.129, 0.717, 4.403], [2.762, 7.168, 9.626], [1.482, 8.936, 6.202], [10.595, 0.492, 7.345], [3.572, 0.055, 0.208], [2.536, 2.532, 9.003], [6.08, 0.366, 0.228], [0.583, 1.138, 10.086], [2.172, 6.613, 5.09], [9.057, 9.917, 10.315], [4.8, 6.095, 5.994], [10.313, 6.573, 2.025], [7.124, 0.376, 8.389], [10.534, 5.786, 5.284], [9.796, 8.094, 5.468]], "Ta": [[7.029, 6.211, 8.96], [10.288, 5.794, 8.864], [6.65, 2.059, 0.962], [5.347, 7.886, 5.79], [7.106, 2.431, 8.436]], "Y": [[1.188, 2.334, 7.206], [4.051, 1.067, 8.89], [1.599, 6.851, 0.848], [3.082, 6.309, 7.638], [5.463, 6.944, 1.903], [0.29, 9.704, 4.25], [9.323, 4.698, 1.302], [3.591, 3.98, 2.598], [8.625, 0.26, 6.575], [0.404, 2.33, 3.421], [8.821, 7.951, 0.927], [8.859, 4.341, 6.012], [4.774, 3.97, 6.345], [0.379, 9.575, 8.908]]}}, "run_times": ["melt and quench on the learned potential PET-MAD-S 1.6 (with VASP's single points, to correct its pressure), 6 runs (98 to 103 atoms): 6,567 to 7,632 s each on 4 vCPUs (AMD EPYC).", "r²SCAN+rVV10 relaxation in VASP, 6 runs (98 to 103 atoms): 430 to 811 s each on 16 vCPUs (AMD EPYC, Intel Xeon).", "r²SCAN response to a field in VASP, 4 runs (98 to 103 atoms): 870 to 2,704 s each on 16 vCPUs (AMD EPYC, Intel Xeon).", "r²SCAN+rVV10 force constants in VASP, 4 runs (98 to 103 atoms): 635 to 892 s each on 16 vCPUs (AMD EPYC).", "r²SCAN+rVV10 elastic constants in VASP, 6 runs (98 to 103 atoms): 757 to 1,042 s each on 16 vCPUs (AMD EPYC, Intel Xeon).", "HSE06 levels in VASP, 4 runs (98 to 103 atoms): 199 to 292 s each on 16 vCPUs (AMD EPYC, Intel Xeon).", "r²SCAN optical spectrum in VASP, 4 runs (98 to 103 atoms): 674 to 1,210 s each on 16 vCPUs (AMD EPYC, Intel Xeon)."]}